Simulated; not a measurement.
{"formula": "HfCu2Au2", "space_group": "R-3m", "property": "orbital make-up of the electronic states", "method": {"name": "r²SCAN, with Löwdin's projections of the states", "program": "our DFT code", "known_error": "In our tests on 61 crystals, our DFT code and VASP agreed within 0.05 eV on a centre and 1 point on a share nine times in ten, but another choice of orbitals often changes a share by 10 to 60% of itself, and typically moves a centre by 0.1 eV, or by 0.3 for an early metal's d and 0.7 for a metal's p."}, "notes": ["Our DFT code projects the states on free atoms' orbitals, made orthogonal by Löwdin's method, and our own script averages over energy, so counts and shares are approximate.", "A shell's centre is the mean energy of the middle 80% of its filled states, over all its element's atoms, and its marks are the means around their 10% and 90% points. Its count includes its share of the bonds, so a formally empty shell has one too.", "Energies are from the Fermi level, and states are counted down to −12 eV, or −17 for Hf 5d. A shell may have gaps between its marks, so its centre is a mean and needn't be a level. Weight in a distant band can pull a mark far out, and the centre too.", "Densities of states are of both spins, and are converged to about 5%, except beside narrow peaks and in dips. Those at the Fermi level are averaged over about 0.1 eV, so beside a steep edge they take in its tail.", "The rest of the states lies in shells that aren't named, such as most elements' outer s, or in no orbital, as between the atoms. Most metals' empty p shells aren't projected on, so their neighbours' counts and shares take in part of that weight.", "These states are calculated without spin–orbit coupling, which would split Au 5d and Hf 5d."], "values": {"filled_shells": {"Hf 5d": {"electrons_per_atom": 3.2, "centre_eV": -3.04, "lower_mark_eV": -6.6, "upper_mark_eV": -0.4}, "Cu 3d": {"electrons_per_atom": 9.7, "centre_eV": -3.15, "lower_mark_eV": -4.9, "upper_mark_eV": -2.3}, "Au 5d": {"electrons_per_atom": 9.6, "centre_eV": -5.3, "lower_mark_eV": -6.7, "upper_mark_eV": -3.0}}, "states_at_the_fermi_level_per_eV_per_atom": 0.45, "mean_states_per_eV_per_atom_in_ranges_from_the_fermi_level": {"−1.5 to 0 eV": 0.39, "−0.3 to 0 eV": 0.39, "0 to 0.3 eV": 0.41, "0 to 1.5 eV": 0.32}, "shares_at_the_fermi_level_percent": {"Hf 5d": 49, "Au 5d": 10, "Cu 3d": 8, "the rest": 33}, "states_at_the_fermi_level_per_eV_per_atom_of_its_element": {"Hf 5d": 1.12, "Cu 3d": 0.086, "Au 5d": 0.11}}, "structure": {"cell": {"a": 4.463, "c": 13.456}, "sites": [["Hf", "3a", 0, 0, 0], ["Cu", "6c", 0, 0, 0.4111], ["Au", "6c", 0, 0, 0.2159]], "relaxed_in": "r²SCAN", "starting_structure": "a calculated one from the Alexandria database"}, "ground_state": {"method": "r²SCAN", "program": "our DFT code", "energy_above_hull_meV_per_atom": 81, "magnetic_order": "none"}, "notes_on_the_results": {"notes": ["Within 1.5 eV of the Fermi level the density of states, per eV and atom and averaged over about 0.1 eV, is highest (0.74) at the upper end of that range. Within 1.5 eV of the Fermi level it is lowest (0.14) at +1.05 eV.", "The remaining notes are on the crystal's structure and ground state.", "The crystal's relaxation began in space group C2/m with 5 atoms in the primitive cell, and ended within 0.03 Å of the higher symmetry of space group R-3m."]}, "run_times": {"this_property": ["Our DFT code, r²SCAN single point with density of states (5 atoms, 10×10×10 k-mesh, 18×18×18 k-mesh for the density of states): 55 s on 16 vCPUs (Intel Xeon)."]}}